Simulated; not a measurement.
{"series": "XPS lines: H beside an impurity on one Ga site of amorphous InGaZnO₄ (at Ga19) in a stack of amorphous SiO₂ on amorphous InGaZnO₄ (model 2), by the impurity", "what_changes": "the impurity. The atom with the hole differs too, as each member says", "about": "These values are gathered from the members' own records, and the series may have further members that aren't given here. A pair of members is compared in the methods that have both. The methods disagree on it if two put it in opposite orders, each by more than any stated margin, and it's otherwise too close to tell if one is within that margin. Signs are counted likewise. A percentage is null where the mean size is within the margin. Agreement between methods doesn't show that they're right.", "quantities": [{"quantity": "the change that the defect makes in an atom's O 1s binding energy, in eV, with the defect in charge 0", "methods_and_checks": ["XPS binding energies by ΔSCF in VASP 6.6.1, with plane waves to 420 eV and PAW potentials, in the screened hybrid HSE06, the meta-GGA r²SCAN and the GGA PBEsol, each self-consistent. A binding energy is the total energy with one core electron taken from one atom, less the ground state's, with the atoms held. The valence electrons relax about the hole. The hole is spherical and has no spin, and the other core electrons are frozen, so there are no multiplets, spin–orbit splittings, satellites or widths. The structures were relaxed beforehand in our DFT code's HSE06. The runs have the one k-point (¼, ¼, ¼). The electron leaves the cell, and the hole's periodic images are removed by this study's own solution of Komsa and Pasquarello's model, with the layers' calculated optical permittivities. That leaves a lone hole at its nearest interface, with the thick layer on each side going on for ever, and with any layer of under 8.5 Å between them as it is. No layer has free carriers. The defect has the lowest form that a search found near its site, from starts that were built by rule or proposed by learned potentials. It's named as it was built, and its bonds show what it became. Only a few of the added and near atoms have a hole. Most near ones were picked for a bond to an added atom or for the largest change of their potential in our DFT code, so they aren't typical. Each charge has the spin that a search for lower electronic states found in our DFT code, and keeps it with the hole. Of the charges that stayed at the defect, those given are up to three that HSE06 has lowest as the Fermi level crosses the upper half of the gap of amorphous InGaZnO₄, with the one at its top, and the neutral one of a bare O vacancy. None under −4 was tried, and those over +4 only for some impurities and added protons. The defect's own images are removed by that model too, with static permittivities, and its cell is lined up with the clean stack at the far atoms. Each binding energy is calculated as a difference from the same line in a gas, and put on an absolute scale by the measured O 1s at 539.9 eV in H₂O (as given in Huang, J. Chem. Theory Comput., 20, 7990, 2024). A shift uses no measured value. The valence edge of amorphous InGaZnO₄ is its bulk's, at the layer's middle in the clean stack, in each functional's own bands, and a crystal's includes spin–orbit coupling. Its distance from this cell's last filled level is our DFT code's, with r²SCAN's for PBEsol. A measurement from the Fermi level is higher by that level's height over the edge. Against measurements, this study's HSE06 values (r²SCAN's at metals) were off on average by 0.32 eV (28.4%) in 55 shifts of atoms at interfaces or defects (with the right sign in 50 of the 51 of 0.3 eV or more), 0.33 eV (12.1%) in 16 shifts between layers (with the right sign in 16 of the 16 of 0.3 eV or more) and 0.42 eV (42% of a typical shift of 1 eV) in 38 lines counted from another element's or from a metal's Fermi level. Our marks are 25% with nine right signs in ten for each of the first two groups, and 0.5 eV for the third. By those, the first misses. Without GeO₂'s values, whose miss led us to change Ge's PAW file, the first group was 0.29 eV (26.6%) off, and the first misses. 49 more measured values have no calculated one. A measured peak's assignment to a bonding is itself often inferred, and some were measured on another shell, as Ga's and Ge's 3d. Of the shifts in the first two groups, O's 12 were 0.50 eV (32.1%) off. As a test of the frozen core, HSE06's shifts between gas molecules were set against all-electron ΔSCF in PySCF: O 1s was, on average over 15 shifts, 0.02 eV (1%) off. Each value is one atom's, in one small model, and atoms of one bonding differ by a few tenths of an eV in a glass. The core is frozen but for the hole."], "members": [{"member": "Cu in place of Ga, with H (built at Ga19), 3.6 Å into the amorphous InGaZnO₄ from interface 1: O106, 2.7 Å from the defect's centre, with bonds to two In and one Zn", "HSE06": -0.62, "r²SCAN": -0.66, "PBEsol": -0.65}, {"member": "Cu in place of Ga, with H (built at Ga19), 3.6 Å into the amorphous InGaZnO₄ from interface 1: O126, bonded to the added H, with bonds to one Ga, one H, one In and one Zn", "HSE06": 2.17, "r²SCAN": 2.13, "PBEsol": 1.92}, {"member": "Mg in place of Ga, with H (built at Ga19), 3.3 Å into the amorphous InGaZnO₄ from interface 1: O106, bonded to the added Mg, with bonds to one In, one Mg and one Zn", "HSE06": -0.63, "r²SCAN": -0.6, "PBEsol": -0.59}, {"member": "Mg in place of Ga, with H (built at Ga19), 3.3 Å into the amorphous InGaZnO₄ from interface 1: O126, bonded to the added H, with bonds to one Ga, one H, one In and one Zn", "HSE06": 2.1, "r²SCAN": 2.08, "PBEsol": 1.9}], "agreement": {"margin": 0.1, "all methods": {"on_each_member's_sign": {"agree": 4, "disagree": 0}, "on_each_pair's_order": {"agree": 4, "disagree": 0, "too_close_to_tell": 2}}, "r²SCAN against HSE06": {"on_each_member's_sign": {"agree": 4, "disagree": 0}, "on_each_pair's_order": {"agree": 4, "disagree": 0, "too_close_to_tell": 2}, "mean_difference": -0.0175, "mean_absolute_difference_as_percent_of_the_mean_size": 2.4, "mean_absolute_difference_in_changes_between_members_as_percent_of_their_mean_size": 2.1}, "PBEsol against HSE06": {"on_each_member's_sign": {"agree": 4, "disagree": 0}, "on_each_pair's_order": {"agree": 4, "disagree": 0, "too_close_to_tell": 2}, "mean_difference": -0.11, "mean_absolute_difference_as_percent_of_the_mean_size": 9.4, "mean_absolute_difference_in_changes_between_members_as_percent_of_their_mean_size": 9.4}}}]}